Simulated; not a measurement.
{"material": "amorphous SiO₂/largely crystalline HfO₂ with an oxide layer of 75% Mg and 25% Zr", "family": "dipole layers between amorphous silica and largely crystalline hafnia", "design": {"dopant": "Zr", "codopant": "Mg", "share": 75}, "added_cations_1e14_per_cm2": {"Mg": 5.44, "Zr": 1.81}, "method": "Learned potentials made this structure. NEP89 quenched the two films, and PET-MAD relaxed them, and then, with every mass set to 25 u, melted the middle of the stack at 5000 K, held it at 3200 K for 4.5 ps, cooled it to 1400 K in 9 ps and then to 100 K, and relaxed it. r²SCAN at 500 eV (PAW, Γ point, dipole correction) then relaxed it for up to 12 steps, towards 0.12 eV/Å. Atoms tagged 0 stayed where the potentials put them, and those tagged 2 moved as one body. The undoped stacks' and crystalline oxides' values were calculated beforehand in the DFT code, with the same PAW files. A threshold shift is the vacuum step of a blank, which is the same stack with a layer of HfO₂, less this stack's.", "check_against_measurements": "This method missed its check: for six elements, differences between mean shifts were 0.32 V off, where 0.25 was allowed and predicting no change gives 0.44. That supports a large change's direction, and not its size. The other quantities are unchecked. No measured shift was compared for Zr.", "limits": "There is no silicon channel, gate metal or fixed charge, and the layer was put at the interface by hand. The potentials have no explicit long-range electrostatics. PET-MAD's energies favour large dipoles more than r²SCAN's do, so it probably exaggerates differences between layers. The slab's free faces can set its gap. The melt's height is fixed by an assumed volume for each oxide, which the added thickness mostly repeats.", "note": "This is one small glass. Its step scatters from glass to glass by 0.6 to 1.2 V, depending on the layer, so only the mean of many is a prediction. A state's shares are as the DFT code divides it among the atoms, and another division would give other shares.", "zero_of_the_shifts": "The blank only adds HfO₂ to HfO₂, which should shift nothing, yet its vacuum step lies 0.26 ± 0.05 V from that of the stack with no layer, for an unknown cause. So the zero of these shifts is unsure by about that much, and those from the blank were mostly more negative than the measured ones. This layer's mean shift is negative from the blank and positive from the stack with no layer, so the calculation doesn't show which way it moves a threshold.", "threshold_shift_of_all_cells_V": {"mean": -0.155, "standard_error": 0.074, "cells": 128, "mean_from_the_stack_with_no_layer": 0.11}, "r2SCAN": {"vacuum_step_hafnia_less_silica_eV": -1.015, "slab_gap_eV": 4.347, "highest_filled_state_shares": {"O": 0.94, "Si": 0.01, "Hf": 0.01, "Mg": 0.02, "Zr": 0.02}, "lowest_empty_state_shares": {"O": 0.39, "Si": 0.0, "Hf": 0.61, "Mg": 0.0, "Zr": 0.0}, "threshold_shift_V": -0.509, "largest_force_left_eV_per_angstrom": 0.115, "dopants": {"Mg": {"effective_coordination_number": 4.4, "oxygen_bond_angstrom": 2.065, "share_of_its_oxygens_on_Si": 0.67, "share_of_its_oxygens_on_Hf": 0.5}, "Zr": {"effective_coordination_number": 4.97, "oxygen_bond_angstrom": 2.064, "share_of_its_oxygens_on_Si": 0.36, "share_of_its_oxygens_on_Hf": 0.55}}, "Si_O_Si_bridges": 41, "oxygens_on_one_Si": 14, "O_O_bonds": 0}, "structure_from_the_learned_potentials": {"cell_angstrom": [10.5, 10.5, 28.0], "elements": "O Si Si O O O Si O O O O Si O Si Si O Si Si O O O Si Si O O O O O O O O O Si O O O Si Si O O O Si O O O O Si O Si O Si O O O O Si O O Si Si O O Si Si O O Si O Si O O O Hf O O Hf O O Hf O O O Hf Hf Hf O O Hf O O Hf O O Hf O O O Hf O O O O O O Hf Hf O O O O O O O O O O O Hf Hf O O O O O O Hf Hf O O Hf O O Hf Hf Hf O O O O Hf O Hf Hf Hf Mg Zr Zr O O Mg O Mg Mg O Mg O O O O O O Mg", "tags": "110111100111101011111011101101111001010000000011000001100111110010010000122122112221122122111222111111122111211212221221112122122211222221111221111111111111111111", "positions_angstrom": [[3.826, 3.583, 10.893], [1.592, 8.037, 9.257], [0.545, 3.571, 8.668], [5.919, 8.719, 17.895], [10.393, 4.604, 9.734], [2.231, 2.176, 14.559], [5.413, 3.103, 10.765], [4.433, 6.752, 5.081], [5.133, 9.379, 5.577], [0.099, 0.845, 9.882], [4.871, 5.557, 9.282], [9.908, 6.026, 10.308], [8.999, 9.6, 10.791], [8.955, 9.348, 6.717], [5.48, 0.381, 14.838], [5.259, 4.156, 5.137], [0.233, 7.612, 14.291], [9.733, 9.636, 12.33], [10.21, 8.466, 15.591], [5.198, 1.774, 9.814], [7.371, 7.394, 12.758], [8.358, 6.497, 7.971], [1.327, 0.216, 10.804], [5.813, 2.565, 12.205], [1.442, 3.162, 12.172], [4.256, 7.725, 7.518], [8.589, 6.519, 9.534], [9.432, 5.81, 11.801], [6.817, 6.023, 7.895], [5.035, 1.934, 14.63], [10.339, 8.224, 12.824], [5.565, 10.077, 13.385], [6.063, 0.493, 9.293], [9.848, 2.943, 7.694], [9.446, 10.3, 7.931], [4.117, 10.412, 15.646], [4.066, 5.213, 5.515], [2.42, 2.798, 10.955], [5.896, 3.523, 7.547], [5.955, 1.586, 5.622], [10.474, 4.151, 5.404], [6.244, 3.152, 6.001], [1.408, 8.662, 7.754], [2.59, 8.597, 5.514], [10.284, 9.016, 5.792], [8.441, 7.936, 7.291], [8.449, 6.22, 13.014], [1.683, 2.818, 9.505], [6.064, 0.06, 6.235], [7.864, 3.404, 5.815], [1.165, 8.214, 6.221], [2.559, 4.74, 5.067], [1.379, 4.453, 7.57], [7.683, 0.862, 9.331], [2.676, 1.137, 11.101], [1.242, 4.994, 6.019], [0.971, 6.608, 6.05], [2.646, 6.81, 9.228], [1.368, 3.332, 13.831], [9.154, 0.159, 9.486], [5.858, 9.987, 10.565], [6.559, 3.998, 10.007], [9.262, 3.897, 6.479], [3.867, 6.323, 8.308], [1.912, 9.337, 10.185], [5.434, 0.229, 7.735], [4.122, 8.143, 5.92], [0.376, 7.287, 10.003], [6.134, 4.733, 8.608], [9.126, 5.378, 7.121], [7.634, 10.082, 6.078], [3.843, 5.244, 7.114], [3.494, 2.133, 16.141], [5.568, 7.636, 21.116], [5.567, 10.359, 20.923], [0.415, 2.258, 17.639], [9.068, 7.635, 21.115], [7.32, 5.149, 22.877], [0.389, 7.622, 17.543], [7.209, 3.602, 18.543], [9.07, 10.358, 20.923], [0.317, 2.708, 22.927], [9.068, 3.856, 22.504], [9.067, 4.802, 18.755], [7.38, 2.017, 17.054], [3.817, 5.15, 22.878], [9.066, 2.385, 21.115], [4.003, 7.567, 17.723], [3.817, 7.958, 22.93], [7.318, 2.708, 22.933], [9.199, 10.206, 18.835], [0.326, 1.02, 19.28], [9.038, 5.927, 16.998], [9.069, 9.105, 22.506], [0.318, 7.957, 22.929], [0.319, 10.4, 22.88], [5.565, 6.08, 17.372], [2.154, 4.773, 18.707], [1.964, 0.934, 17.177], [6.924, 0.328, 15.643], [7.436, 6.17, 19.259], [0.447, 9.025, 18.974], [2.173, 8.695, 17.194], [0.317, 5.15, 22.878], [2.069, 3.855, 22.504], [7.268, 7.3, 17.389], [3.82, 6.288, 19.301], [7.299, 3.297, 15.534], [7.318, 10.398, 22.88], [1.89, 3.463, 17.096], [7.29, 7.796, 15.505], [9.07, 5.109, 20.92], [3.709, 1.021, 19.353], [2.069, 10.358, 20.923], [5.569, 5.11, 20.921], [5.569, 2.384, 21.117], [8.829, 8.522, 17.85], [5.569, 3.856, 22.504], [7.318, 6.52, 21.404], [2.219, 6.209, 17.216], [9.283, 3.385, 17.113], [0.225, 6.278, 19.111], [2.069, 2.384, 21.115], [7.351, 0.697, 19.143], [3.818, 2.708, 22.93], [3.818, 1.269, 21.406], [5.529, 4.733, 18.866], [7.319, 7.957, 22.931], [2.067, 5.109, 20.921], [2.068, 9.105, 22.505], [0.333, 3.712, 19.097], [3.817, 9.084, 19.043], [0.317, 6.52, 21.403], [5.569, 9.106, 22.506], [0.317, 1.269, 21.404], [2.068, 7.636, 21.113], [3.818, 10.399, 22.881], [3.856, 3.761, 18.902], [1.946, 4.798, 14.096], [2.155, 10.199, 18.766], [1.812, 7.479, 14.464], [7.317, 1.27, 21.406], [3.818, 6.52, 21.403], [5.375, 0.011, 18.789], [5.922, 3.686, 14.033], [3.401, 5.602, 15.147], [8.968, 4.448, 15.316], [8.529, 10.023, 13.294], [4.236, 7.534, 15.621], [5.908, 7.132, 14.334], [7.717, 4.939, 13.68], [8.36, 9.468, 15.265], [2.869, 8.932, 15.332], [0.574, 0.052, 12.23], [4.893, 0.737, 11.914], [4.173, 3.993, 16.022], [4.955, 5.491, 13.933], [10.329, 3.344, 14.402], [5.426, 1.564, 17.438], [9.2, 0.854, 17.17], [9.656, 6.323, 14.244], [6.991, 9.265, 12.139]]}, "structure_after_r2SCAN": {"cell_angstrom": [10.5, 10.5, 28.0], "elements": "O Si Si O O O Si O O O O Si O Si Si O Si Si O O O Si Si O O O O O O O O O Si O O O Si Si O O O Si O O O O Si O Si O Si O O O O Si O O Si Si O O Si Si O O Si O Si O O O Hf O O Hf O O Hf O O O Hf Hf Hf O O Hf O O Hf O O Hf O O O Hf O O O O O O Hf Hf O O O O O O O O O O O Hf Hf O O O O O O Hf Hf O O Hf O O Hf Hf Hf O O O O Hf O Hf Hf Hf Mg Zr Zr O O Mg O Mg Mg O Mg O O O O O O Mg", "tags": "110111100111101011111011101101111001010000000011000001100111110010010000122122112221122122111222111111122111211212221221112122122211222221111221111111111111111111", "positions_angstrom": [[3.768, 3.529, 10.89], [1.567, 8.005, 9.249], [0.545, 3.571, 8.668], [5.788, 8.363, 17.636], [10.411, 4.578, 9.73], [2.099, 1.878, 14.279], [5.362, 3.069, 10.714], [4.433, 6.752, 5.081], [5.133, 9.379, 5.577], [0.039, 0.828, 9.928], [4.874, 5.57, 9.281], [9.888, 5.98, 10.291], [8.943, 9.52, 10.706], [8.955, 9.348, 6.717], [5.342, -0.114, 14.765], [5.259, 4.156, 5.137], [0.108, 7.353, 14.066], [9.648, 9.5, 12.245], [10.136, 8.215, 15.374], [5.163, 1.833, 9.675], [7.254, 7.196, 12.514], [8.358, 6.497, 7.971], [1.266, 0.157, 10.816], [5.793, 2.512, 12.135], [1.291, 3.041, 11.99], [4.256, 7.725, 7.518], [8.581, 6.515, 9.529], [9.339, 5.612, 11.724], [6.817, 6.023, 7.895], [4.849, 1.34, 14.204], [10.202, 8.035, 12.641], [5.453, 9.456, 13.388], [6.019, 0.521, 9.3], [9.848, 2.943, 7.694], [9.446, 10.3, 7.931], [4.009, 10.039, 15.667], [4.066, 5.213, 5.515], [2.383, 2.705, 10.866], [5.896, 3.523, 7.547], [5.955, 1.586, 5.622], [10.474, 4.151, 5.404], [6.244, 3.152, 6.001], [1.408, 8.662, 7.754], [2.59, 8.597, 5.514], [10.284, 9.016, 5.792], [8.441, 7.936, 7.291], [8.283, 6.022, 12.869], [1.696, 2.742, 9.398], [6.064, 0.06, 6.235], [7.864, 3.404, 5.815], [1.165, 8.214, 6.221], [2.559, 4.74, 5.067], [1.379, 4.453, 7.57], [7.652, 0.857, 9.324], [2.616, 1.064, 11.073], [1.242, 4.994, 6.019], [0.971, 6.608, 6.05], [2.64, 6.801, 9.218], [1.202, 3.066, 13.64], [9.113, 0.15, 9.473], [5.806, 10.06, 10.61], [6.529, 3.998, 10.014], [9.262, 3.897, 6.479], [3.867, 6.323, 8.308], [1.861, 9.292, 10.188], [5.434, 0.229, 7.735], [4.122, 8.143, 5.92], [0.365, 7.229, 9.993], [6.134, 4.733, 8.608], [9.126, 5.378, 7.121], [7.634, 10.082, 6.078], [3.843, 5.244, 7.114], [3.365, 1.836, 15.875], [5.422, 7.279, 20.782], [5.421, 10.002, 20.589], [0.282, 1.923, 17.285], [8.921, 7.278, 20.781], [7.173, 4.793, 22.544], [0.223, 7.298, 17.29], [7.093, 3.274, 18.287], [8.924, 10.002, 20.59], [0.171, 2.352, 22.594], [8.922, 3.5, 22.171], [8.924, 4.45, 18.457], [7.258, 1.707, 16.793], [3.671, 4.793, 22.544], [8.92, 2.028, 20.781], [3.872, 7.256, 17.445], [3.671, 7.601, 22.596], [7.171, 2.351, 22.599], [9.05, 9.878, 18.51], [0.175, 0.697, 18.938], [8.873, 5.584, 16.711], [8.923, 8.749, 22.172], [0.172, 7.601, 22.595], [0.172, 10.044, 22.546], [5.412, 5.728, 17.016], [2.04, 4.432, 18.379], [1.791, 0.578, 16.83], [6.778, -0.035, 15.542], [7.278, 5.829, 18.936], [0.277, 8.7, 18.697], [2.006, 8.334, 16.963], [0.17, 4.794, 22.544], [1.922, 3.499, 22.17], [7.111, 6.956, 17.057], [3.692, 5.93, 18.985], [7.114, 2.98, 15.274], [7.171, 10.042, 22.546], [1.809, 3.11, 16.766], [7.157, 7.551, 15.22], [8.923, 4.753, 20.586], [3.554, 0.7, 19.002], [1.922, 10.002, 20.589], [5.422, 4.753, 20.588], [5.422, 2.028, 20.783], [8.671, 8.187, 17.55], [5.422, 3.5, 22.171], [7.171, 6.164, 21.07], [2.125, 5.848, 16.897], [9.115, 3.036, 16.824], [0.09, 5.931, 18.808], [1.922, 2.027, 20.781], [7.199, 0.373, 18.794], [3.672, 2.352, 22.597], [3.671, 0.913, 21.072], [5.411, 4.411, 18.541], [7.172, 7.601, 22.598], [1.921, 4.753, 20.588], [1.922, 8.749, 22.172], [0.217, 3.374, 18.74], [3.678, 8.772, 18.746], [0.171, 6.163, 21.07], [5.422, 8.749, 22.172], [0.17, 0.913, 21.071], [1.921, 7.279, 20.779], [3.672, 10.043, 22.547], [3.75, 3.424, 18.482], [1.71, 4.539, 13.998], [1.998, 9.869, 18.449], [1.692, 7.2, 14.189], [7.171, 0.913, 21.072], [3.671, 6.164, 21.07], [5.214, -0.301, 18.424], [5.678, 3.538, 13.924], [3.275, 5.388, 14.836], [8.799, 4.137, 15.046], [8.425, 9.844, 13.204], [4.07, 7.318, 15.38], [5.677, 7.168, 13.989], [7.539, 4.737, 13.51], [8.304, 9.22, 15.149], [2.661, 8.669, 15.132], [0.504, -0.098, 12.23], [4.932, 0.692, 12.215], [4.122, 3.623, 15.431], [4.779, 5.433, 13.602], [10.157, 2.982, 14.182], [5.275, 1.358, 17.121], [9.085, 0.488, 16.818], [9.509, 6.094, 14.085], [6.93, 9.067, 11.976]]}, "run_times": ["melt and quench of 2 cells with the learned potential PET-MAD, 64 runs (162 atoms): 2,016 to 4,498 s each on 4 vCPUs (AMD EPYC, Intel Xeon).", "r²SCAN relaxation, 128 runs (162 atoms): 100 to 1,011 s each on 16 vCPUs (AMD EPYC, Intel Xeon).", "HSE06 single point, 4 runs (162 atoms): 415 to 846 s each on 16 vCPUs (AMD EPYC, Intel Xeon)."]}